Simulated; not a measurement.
{"formula": "Ba3SmInS6", "space_group": "R-3c", "property": "electronic permittivity and Born charges", "method": {"name": "HSE06 perturbation theory, with the ions held, on the structure from r²SCAN+rVV10", "program": "our DFT code", "known_error": "In our tests of HSE06 on 19 crystals without moments, the electronic permittivity was typically 2% from the measured one, and at worst 35% too low, but no tested crystal had 4f in the core."}, "notes": ["The indices and the reflectance, at normal incidence, hold well below the gap and above the vibrations, and the polarisability is by Clausius and Mossotti's relation. A single permittivity is a mean over directions, and the single index and the reflectance follow from the mean electronic permittivity. The principal indices are listed lowest first, and the birefringence is their spread.", "Tensors have x along a and y in the plane of a and b, and a Born tensor is that of the atom at its site's listed position, with a row for each direction of the field.", "The structure's stability wasn't tested in HSE06.", "The remaining notes are on the crystal's structure and ground state.", "Sm is calculated as trivalent, with its 4f electrons held in the core, so their moment and levels are left out. Its PAW file is pslibrary's, regenerated with an added f projector that was set by agreement with VASP.", "Sm's empty 4f level may really lie below the conduction band, and narrow the gap.", "The gap in r²SCAN+rVV10 is usually too narrow, unless a real 4f level lies inside it."], "structure": {"cell": {"a": 12.119, "c": 13.909}, "sites": [["Ba", "18e", 0.38, 0, 0.25], ["Sm", "6a", 0, 0, 0.25], ["In", "6b", 0, 0, 0], ["S", "36f", 0.0271, 0.1847, 0.3847]], "relaxed_in": "r²SCAN+rVV10", "starting_structure": "a measured one from the Crystallography Open Database"}, "values": {"electronic_permittivity": 5.27, "refractive_index": 2.29, "principal_refractive_indices": [2.253, 2.253, 2.376], "birefringence": 0.124, "reflectance_below_the_gap": 0.154, "electronic_polarisability_Å3_per_formula_unit": 41.3, "electronic_permittivity_tensor": [[5.07, 0, 0], [0, 5.07, 0], [0, 0, 5.65]], "born_charges_e": [{"site": "Ba", "mean": 2.78, "tensor": [[2.83, 0, 0], [0, 3.06, 0.42], [0, 0.21, 2.46]]}, {"site": "Sm", "mean": 3.56, "tensor": [[2.49, 0, 0], [0, 2.49, 0], [0, 0, 5.7]]}, {"site": "In", "mean": 3.37, "tensor": [[3.08, 0.09, 0], [-0.09, 3.08, 0], [0, 0, 3.95]]}, {"site": "S", "mean": -2.55, "tensor": [[-2.15, 0.41, -0.07], [0.3, -2.65, 0.01], [-0.03, -0.09, -2.84]]}]}, "ground_state": {"method": "r²SCAN+rVV10", "program": "our DFT code", "energy_above_hull_meV_per_atom": 0, "magnetic_order_without_4f_moments": "none"}, "run_times": {"this_property": ["Our DFT code, HSE06 single point (22 atoms, 3×3×3 k-mesh): 2.8 min on 16 vCPUs (AMD EPYC).", "Our DFT code, HSE06 DFPT permittivity and Born charges with their ground state (22 atoms, 3×3×3 k-mesh): 11 min on 32 vCPUs (AMD EPYC).", "Together these used 6.4 vCPU-hours."]}}